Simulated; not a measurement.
{"formula": "La5Ni2Sb", "space_group": "I4/mcm", "property": "Bader charges", "method": {"name": "r²SCAN, with Bader's analysis of the density", "program": "our DFT code", "known_error": "In our tests on over 100 crystals, our DFT code's and VASP's mean charges of an element differed by 0.01 e in the median, and by about 0.3 e at most, in perchlorates, where our DFT code's match a calculation with all the electrons."}, "notes": ["A Bader charge is not an oxidation state: in a salt it's usually smaller, and in an alloy it also counts how the atoms share the space.", "Our own script averages the atoms' charges, and gives any maximum of the density on a bond between two like atoms of a non-metal or metalloid to those atoms.", "Electrons between the atoms, as in an electride, count as an atom's unless the density has a maximum there.", "The values leave out spin–orbit coupling."], "caution": "The crystal's structure or ground state is in some doubt; see the notes after the results.", "values": {"mean_charges_e": {"La": 1.0, "Ni": -1.59, "Sb": -1.82}, "mean_basin_volumes_Å3": {"La": 26.9, "Ni": 25.6, "Sb": 41.0}}, "structure": {"cell": {"a": 8.133, "c": 13.724}, "sites": [["La", "4c", 0, 0, 0], ["La", "16l", 0.1545, 0.6545, 0.1358], ["Ni", "8h", 0.366, 0.866, 0], ["Sb", "4a", 0, 0, 0.25]], "relaxed_in": "r²SCAN", "starting_structure": "a calculated one from the Alexandria database"}, "ground_state": {"method": "r²SCAN", "program": "our DFT code", "energy_above_hull_meV_per_atom": 43, "magnetic_order": "ferromagnetic"}, "notes_on_the_results": {"notes": ["The remaining notes are on the crystal's structure and ground state.", "DFT often gives a metal weak moments that the real one lacks, so this one's may not be real."]}, "run_times": {"this_property": ["Our DFT code, r²SCAN single point with Bader charges, 2 runs (16 atoms, 200 k-points, spin-polarised): 86 s to 2.0 min each on 16 vCPUs (Intel Xeon)."]}}